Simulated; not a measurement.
{"formula": "Pb2ZrTiO6", "space_group": "P4mm", "property": "vacancy", "of": {"defect": "Pb vacancy", "charge": 0}, "method": {"name": "r²SCAN supercell, relaxed in a fixed cell", "program": "dft", "known_error": "In 25 pure metals the vacancy's energy was 0.3 eV from the measured one on average and up to 1.1 eV off, and five vacancies other than O's in compounds with a gap were 0.2 to 1.1 eV too low; no alloy or metallic compound was checked, and of magnetic compounds only two oxides, whose O vacancies were 0.3 and 0.9 eV too high."}, "notes": ["It is in a supercell of 80 atoms that repeats every 11.3 Å.", "In the compound the chemical potential of Pb is at most its element's, and wherever it is lower, the vacancy costs less by as much.", "Only the neutral defect was calculated, though in a crystal with a gap a charged one may cost less.", "The values leave out spin–orbit coupling.", "The remaining notes are on the crystal's structure and ground state.", "The gap in r²SCAN is typically 20 to 30% too narrow, by our tests.", "With spin–orbit coupling a gap in r²SCAN is usually too narrow, so it needn't be nearer the real one than the gap without."], "caution": "Some of these results are doubtful; see the notes after them.", "structure": {"cell": {"a": 5.646, "c": 4.324}, "sites": [["Pb", "2c", 0.5, 0, 0], ["Zr", "1a", 0, 0, 0.4384], ["Ti", "1b", 0.5, 0.5, 0.4486], ["O", "1a", 0, 0, 0.8948], ["O", "1b", 0.5, 0.5, 0.8516], ["O", "4d", 0.2584, 0.2584, 0.3537]], "relaxed_in": "r²SCAN", "starting_structure": "a calculated one from the Materials Project"}, "values": {"formation_energy_with_its_atom_put_in_its_element_eV": 4.48, "the_same_with_no_atom_moved_eV": 5.6, "element_as": "fcc Pb (space group Fm-3m)", "change_of_net_moment_muB": 0.0}, "ground_state": {"method": "r²SCAN", "program": "dft", "energy_above_hull_meV_per_atom": 21, "magnetic_order": "none"}, "notes_on_the_results": {"notes": ["Relaxing moves the nearest atoms: 8 O by 0.04 to 0.20 Å outwards.", "The crystal's gap in r²SCAN is 2.80 eV, and the vacancy leaves 2.0 holes in the valence band or near it. Electrons or holes crowd the band of so small a cell, and an estimate of that, 0.57 eV, has been taken off the energy. Even so, the vacancy's energy can lie 0.5 eV from a lone one's.", "Many real oxides, nitrides and halides trap a hole on one or two anions beside a cation's vacancy, and a functional without exact exchange tends to spread it. So such a vacancy's empty levels may lie much deeper in the gap, and nothing here shows that it is a shallow acceptor.", "A learned potential (PET-OMat) gave DFT its first guess, and found no other low minimum by pushing the atoms around this vacancy. Four further starting structures for DFT had a new bond between two of the vacancy's anions. Those gave no clearly lower form. Also relaxed: the same site from a starting structure with bonded anions, 0.52 eV higher, but 0.06 eV lower without our estimates for crowded bands (its largest move is O's 2.37 Å and its shortest new contact is O–O at 1.47 Å); the same site from a starting structure with bonded anions, 0.94 eV higher (its largest move is O's 0.70 Å and its shortest new contact is O–O at 1.47 Å); the same site from a starting structure with bonded anions, 1.10 eV higher (its largest move is O's 1.61 Å and its shortest new contact is O–O at 1.46 Å); the same site from a starting structure with bonded anions, 1.59 eV higher."]}, "run_times": {"this_property": ["The learned potential PET-OMat, relaxations of a supercell with a vacancy (79 atoms, 1 defect position): 75 s on 16 vCPUs (AMD EPYC).", "r²SCAN relaxation in a fixed cell, 2 runs (2×2×2 k-mesh, 6 steps): 76 s (80 atoms) and 99 s (79 atoms) on 4 vCPUs (Intel Xeon 6975P-C).", "r²SCAN relaxation in a fixed cell, 4 runs (79 atoms, 2×2×2 k-mesh): from 72 s (10 steps) to 2.2 min (17 steps) on 16 vCPUs (AMD EPYC), summing to 6.0 min.", "r²SCAN single point, 6 runs: from 7 s (10 atoms, 128 k-points) to 1.8 min (79 atoms, 2×2×2 k-mesh, spin-polarised) on 4 vCPUs, summing to 5.2 min.", "r²SCAN single point, 9 runs (79 atoms): from 45 s to 69 s (both of those: 2×2×2 k-mesh, spin-polarised) on 16 vCPUs (AMD EPYC), summing to 8.7 min.", "Together these used 4.8 vCPU-hours.", "Its runs, timed or not, include those on the perfect crystal, but not any shared ones behind its element's energy."]}}